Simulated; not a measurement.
{"formula": "Rb2AgVS4", "space_group": "Fddd", "property": "the gap and the moments in a hybrid functional", "method": {"name": "a hybrid functional, starting from the crystal as relaxed in r²SCAN+rVV10", "program": "dft", "settings": {"hybrid": "r2SCANh"}, "run_in": "r²SCANh", "as_run": ["The DFT code calculated the crystal as relaxed in r²SCAN+rVV10, with no atom moved, in r²SCANh, which has 10% exact exchange at every range, with the rest of exchange and correlation from r²SCAN."], "in_general": "Bands and any moments are made self-consistent in the hybrid from the ground state's magnetic order, with atoms held and without spin–orbit coupling. The less a crystal screens, the more exact exchange it needs. In our tests against 125 nonmagnetic solids' measured gaps, HSE06 was mostly nearer where PBE0 gave under 5 eV, which averaged 0.5 too wide. PBE0 was nearer above. Beyond 6.5 eV both fell short. The DFT code gives the levels and the moments, and our own scripts find the band edges among them."}, "notes": ["The DFT code calculated the crystal as relaxed in r²SCAN+rVV10, with no atom moved, in r²SCANh, which has 10% exact exchange at every range, with the rest of exchange and correlation from r²SCAN."], "structure": {"origin_choice": 2, "cell": {"a": 5.784, "b": 13.261, "c": 22.892}, "sites": [["Rb", "16g", 0.125, 0.125, 0.4439], ["Ag", "8a", 0.125, 0.125, 0.125], ["V", "8b", 0.125, 0.125, 0.625], ["S", "32h", 0.0796, 0.2773, 0.9309]], "relaxed_in": "r²SCAN+rVV10", "starting_structure": "a measured one from the Crystallography Open Database"}, "values": {"band_gap_by_r²SCANh_in_eV": 2.24}, "notes_on_the_results": {"notes": ["Band gap (r²SCANh): 2.24 eV, indirect, from a point near k = (0.49, 0, 0.01) to Γ. The least direct gap is 2.35 eV, at a point near k = (0.49, 0, 0.01). r²SCAN+rVV10's own gap is 1.57 eV, and its least direct gap is 1.68 eV. Here k is in the reciprocal axes of the conventional cell."]}, "run_times": {"this_calculation": ["r²SCANh single point with band energies (16 atoms, 30 k-points, bands at 4 k-points): 30 s on 16 vCPUs (AMD EPYC)."]}}